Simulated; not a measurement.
{"formula": "SrPtSbO6", "space_group": "P312", "property": "surface energy and work function", "of": {"face": "(1 0 -1 0)", "terminations": ["half a plane of SrO2, with Pt at 1.51 Å beneath it as cut", "half a plane of SrO2, with Sb at 1.53 Å beneath it as cut"]}, "method": {"name": "r²SCAN on a slab", "program": "dft", "known_error": "In our r²SCAN tests on four faces of Fe and Ni, work functions were 0.25 to 1.0 eV too low, and Fe's mean surface energy matched measurement; other magnets' are untested."}, "notes": ["The slab was started in the crystal's magnetic order, and no other was tried at the face.", "The surface stress is rough: in our test on one face of a metal, it went from 0.8 to 1.9 N/m with the mesh and the thickness.", "The cut leaves half of one plane on each side, and a face that ends in a whole plane can have very different values.", "The cut breaks 7.0 Sr–O (2.53 Å), 3.5 Pt–O (1.98 Å) and 3.5 Sb–O (2.00 Å) bonds per nm², for the two new faces together.", "The slab's two sides differ, so its energy and stress are their means, and any pair of numbers is in the order of the terminations.", "The slab is bare and stoichiometric. A learned potential (PET-OMat) chose its cut and starting positions, from which r²SCAN relaxed it, with its middle held. A reconstruction may have been missed, and no other thickness was tried.", "The values leave out spin–orbit coupling.", "The remaining notes are on the crystal's structure and ground state.", "Without a U, r²SCAN can turn an insulating oxide or halide with moments into a metal.", "r²SCAN can give a metal moments that are too large, or that the real one lacks, and can choose the wrong order."], "caution": "The crystal's structure or ground state is in some doubt; see the notes after the results.", "structure": {"cell": {"a": 5.263, "c": 5.395}, "sites": [["Sr", "1a", 0, 0, 0], ["Pt", "1d", "1/3", "2/3", 0.5], ["Sb", "1f", "2/3", "1/3", 0.5], ["O", "6l", 0.0024, 0.3713, 0.2982]], "relaxed_in": "r²SCAN", "starting_structure": "a calculated one from the Alexandria database", "slab": {"atoms": 54, "thickness_A": 13.7, "surface_cell": {"a": 5.26, "b": 10.79, "gamma": 90.0}}}, "values": {"mean_surface_energy_J_per_m2": 1.3, "work_function_eV": [5.12, 5.6], "mean_tensile_surface_stress_averaged_over_directions_N_per_m": -0.1, "outer_atoms_move_out_from_slab_middle_A": [{"Sr": -0.39, "O": -0.06}, {"Sr": -0.16, "O": -0.02}]}, "ground_state": {"method": "r²SCAN", "program": "dft", "energy_above_hull_meV_per_atom": 51, "magnetic_order": "ferromagnetic"}, "notes_on_the_results": {"notes": ["Another cut of this face gives 1.34 J/m², as the mean of its two sides.", "The remaining notes are on the crystal's structure and ground state.", "The Pt ions lie on a symmetry axis and, by a rough count from the net moment, may have their d level partly filled. Uniform strains that split it led to no clearly lower state, but no run started from a Jahn–Teller distortion that alternates from ion to ion. So r²SCAN could have missed a gap that needs such a distortion, or an order of the orbitals or charges."]}, "run_times": {"this_property": ["The learned potential PET-OMat, first guess at the structure, which DFT may not use (9 atoms): 10 s on 4 vCPUs (AMD EPYC).", "The learned potential PET-OMat, screening and relaxations of candidate slabs, 3 runs (at most 96 atoms): from 97 s (1 face) to 6.6 min (12 faces) on 16 vCPUs (AMD EPYC), summing to 10 min.", "r²SCAN relaxation in a fixed cell, 4 runs (spin-polarised, cell with vacuum): from 72 s (36 atoms, 28 k-points, 7 steps) to 3.6 min (27 atoms, 35 k-points, 6 steps) on 16 vCPUs, summing to 9.2 min.", "r²SCAN single point, 8 runs (spin-polarised): from 2.0 min (18 atoms, 990 k-points) to 4.6 min (27 atoms, 88 k-points, cell with vacuum) on 16 vCPUs, summing to 24 min.", "r²SCAN single point with band energies (36 atoms, 66 k-points, bands at 18 k-points, spin-polarised, cell with vacuum): 2.4 min on 16 vCPUs (AMD EPYC).", "Together these used 12 vCPU-hours.", "These runs were for 4 cuts of its faces together."]}}